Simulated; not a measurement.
{"guest": "Si", "face": "Nb(110)", "about": "Si on the face and between the atoms under it. That bears on whether it gathers at the face of a growing film of Nb, or is buried in it.", "coverage": "1 Si atom in the cell, or 1.6 on each nm²", "method": "Plane-wave PAW DFT in VASP 6.6.1, with its usual datasets at 450 eV. rev-vdW-DF2 made the structures, from the proposals of the learned potential PET-MAD. RPBE, BEEF-vdW and r²SCAN+rVV10 are single points on those, with all lengths scaled to each one's own lattice. The face is an ideal one, in a small cell with no other defect, and energies are electronic unless they say otherwise. The slab is Nb48, 11.6 Å thick with its lowest 16 atoms held, in a cell of 0.61 nm² by 25.1 Å. Its k-mesh is 3×3 for structures and 4×4 shifted for energies, which are extrapolated from a Gaussian smearing of 0.2 eV, and have a dipole correction. The slab's runs have no spin, and each state was tested for a magnet from one start in rev-vdW-DF2. Against rev-vdW-DF2's, lengths are +1.2% in RPBE, +0.8% in BEEF-vdW, +0.1% in r²SCAN+rVV10. A depth is measured from the surface that a ball of radius 4 Å traces as it rolls over the film's nuclei. An atom is on the face where that is negative, shallow down to 2.15 Å, and deep from there to 4.3 Å.", "search": "PET-MAD relaxed 48 starts of the atom, on the face and under it, and found 5 minima that leave the other atoms on their sites. DFT relaxed the lowest few of each zone, and also started in up to three shallow holes where PET-MAD has no minimum. A zone's state is the lowest that ended there. Any structure in which whole planes of the film had slid was set aside, even if lower, since these values are for the unfaulted film. PET-MAD then tried 96 bands between near minima, and 48 pushes of the atom. A top is the highest saddle that DFT converged on the lowest route that was found between two states, and was followed down on both sides. A route may begin at any site on the face whose depth is less than −0.8 Å, since moves along the face are taken to be easier. A lower state or route may exist, and a hop this near the face needn't have the bulk's barrier. Last, as a test, each buried state with a film atom over 0.6 Å off its clean site was shaken at random, by about 0.08 Å an atom, and relaxed again. One such shake can miss an unstable state.", "known_errors": ["Our check against measurements, mostly quoted ones, had only lone atoms in pure metals, with no halogen and only two on a lattice site. It added the interstitials' zero-point energies. For the deepest H's energy against the enthalpy of solution in the bulk, in 14 cases (H), rev-vdW-DF2 was off by a mean 0.11 eV (24% of their mean size), and by 21% in the changes between them, which met our mark. The first figure is 42% in RPBE, 52% in BEEF-vdW and 23% in r²SCAN+rVV10. For the face's state against the deepest, beside the enthalpy of segregation, in 15 cases (C, S, Si and H), rev-vdW-DF2 was off by a mean 0.29 eV (23% of their mean size), and by 56% in the changes between them, which missed our mark. The first figure is 25% in RPBE, 25% in BEEF-vdW and 30% in r²SCAN+rVV10. Those on a lattice site were off by 0.70 eV (50%) and 0.75 eV (79%), against measurements that we had marked beforehand as weak.", "For the barriers against measured ones, most of which are of diffusion in the bulk and were set beside the inner hop's, in 15 cases (C, H, N and O), rev-vdW-DF2 was off by a mean 0.24 eV (18% of their mean size), and by 34% in the changes between them, which missed our mark. The first figure is 17% in RPBE, 19% in BEEF-vdW and 19% in r²SCAN+rVV10.", "In random samples, the differences between a case's states and tops moved by a mean 0.01 eV (1% of their mean size) and at most 0.10 eV, in 174 cases, with two more k-points each way in rev-vdW-DF2. Lone atoms' formation energies then moved by a mean 0.01 eV (1% of their mean size) and at most 0.14 eV, in 171 cases. The Bader charges' grid wasn't tested.", "Our DFT code, a second code with its own datasets, differed on the energies between states and tops by a mean 0.02 eV (1% of their mean size) and at most 0.14 eV, in 122 cases, and in r²SCAN+rVV10 by a mean 0.02 eV (1% of their mean size) and at most 0.15 eV, in 122 cases. It didn't repeat the formation energies.", "On lattice sites, a larger slab moved those differences in rev-vdW-DF2 by a mean 0.11 eV (13% of their mean size) and at most 0.53 eV, in 18 cases, and the formation energies by a mean 0.09 eV (5% of their mean size) and at most 0.59 eV, in 20 cases.", "Between the atoms, a larger slab moved those differences in rev-vdW-DF2 by a mean 0.08 eV (4% of their mean size) and at most 0.37 eV, in 9 cases, and the formation energies by a mean 0.05 eV (4% of their mean size) and at most 0.20 eV, in 9 cases.", "With three times the starts, on the same potential, 1 of 119 states and 1 of 15 tops were new or over 0.05 eV lower."], "states": {"on the face": {"formation_energy_eV": {"from": "solid Si", "rev-vdW-DF2": -0.42, "RPBE": -0.46, "BEEF-vdW": -0.41, "r²SCAN+rVV10": -0.51, "range": "0.10 eV, 22% of their mean size", "signs": "agree"}, "in_rev-vdW-DF2": {"depth_Å": -2.14, "height_over_the_clean_face's_outermost_atoms_Å": 1.69, "nearest_neighbours_Å": {"Nb": [2.49, 2.49, 2.8, 2.8]}, "bader_charge_e": -0.65, "largest_move_of_a_film_atom_Å": 0.15, "strain_energy_of_the_film_without_its_guests_on_the_structures_mesh_eV": 0.2, "wavenumbers_cm-1": "143 263 284", "it_and_its_neighbours_Å": "Si 0.00 0.00 1.69; Nb 1.46 -1.04 -0.04; Nb -1.46 1.03 -0.04; Nb 1.34 1.90 0.12; Nb -1.34 -1.90 0.12"}}, "shallow": "No minimum was found that leaves the other atoms on their sites. DFT's starts there ended 4 with one of the film's atoms moved by over 1.5 Å. The lowest structure at that depth, with one of the film's atoms moved by over 1.5 Å, lies +0.77 eV from the state on the face, in rev-vdW-DF2 on the structures' mesh.", "deep": {"formation_energy_eV": {"from": "solid Si", "rev-vdW-DF2": 1.94, "RPBE": 1.72, "BEEF-vdW": 1.84, "r²SCAN+rVV10": 1.7, "range": "0.24 eV, 13% of their mean size", "signs": "agree"}, "energy_over_that_on_the_face_eV": {"rev-vdW-DF2": 2.36, "RPBE": 2.18, "BEEF-vdW": 2.25, "r²SCAN+rVV10": 2.22, "range": "0.18 eV, 8% of their mean size", "signs": "agree"}, "in_rev-vdW-DF2": {"depth_Å": 3.36, "height_over_the_clean_face's_outermost_atoms_Å": -3.4, "nearest_neighbours_Å": {"Nb": [2.31, 2.38, 2.46, 2.47, 2.47, 2.47]}, "bader_charge_e": -0.92, "largest_move_of_a_film_atom_Å": 0.73, "strain_energy_of_the_film_without_its_guests_on_the_structures_mesh_eV": 3.16, "wavenumbers_cm-1": "358 373 500", "it_and_its_neighbours_Å": "Si 0.00 0.00 -3.40; Nb 0.94 1.32 -5.06; Nb -0.94 -1.34 -1.67; Nb -2.22 -0.17 -4.46; Nb 0.58 -2.15 -4.46; Nb -0.82 1.79 -1.91; Nb 1.96 -0.17 -1.91"}}}, "barriers": {"rates": "By transition-state theory for one atom, at kT/h over the highest in free energy of the top and the two states, with no tunnelling or count of equivalent paths. Only that atom vibrates, harmonically and as in rev-vdW-DF2, with modes under 50 cm⁻¹ raised to that. At a top it has the two modes across its own motion.", "°C": [200, 300, 400], "from the face to the deep state": {"route": "PET-MAD's route has 6 saddles, of which DFT tried the highest 1. DFT tried the tops of 3 routes.", "inward": {"barrier_eV": {"rev-vdW-DF2": 3.53, "RPBE": 3.35, "BEEF-vdW": 3.44, "r²SCAN+rVV10": 3.38, "range": "0.18 eV, 5% of their mean size"}, "rev-vdW-DF2_zero_point_change_to_the_top_eV": 0.01, "rev-vdW-DF2_prefactor_at_300_°C_per_s": "2.3e+12", "log10_rate_constant_per_s": {"rev-vdW-DF2": [-25.3, -18.7, -14.1], "RPBE": [-23.4, -17.1, -12.8], "BEEF-vdW": [-24.3, -17.9, -13.4], "r²SCAN+rVV10": [-23.8, -17.5, -13.0], "range": [1.9, 1.6, 1.3]}}, "outward": {"no_single_barrier_or_rate": "In rev-vdW-DF2 on the structures' mesh, the route passes a minimum 1.24 eV under this state, at a depth of 2.0 Å, from which it has to climb 2.29 eV. That minimum would hold the atom, and the top's height wouldn't give the time that this way takes.", "top_over_this_state_eV": {"rev-vdW-DF2": 1.17, "RPBE": 1.17, "BEEF-vdW": 1.19, "r²SCAN+rVV10": 1.17, "range": "0.02 eV, 2% of their mean size"}}, "top_in_rev-vdW-DF2": {"depth_Å": 2.04, "height_over_the_clean_face's_outermost_atoms_Å": -2.22, "nearest_neighbours_Å": {"Nb": [2.32, 2.34, 2.57, 2.71, 2.73, 2.75, 2.77]}, "bader_charge_e": -0.78, "largest_move_of_a_film_atom_Å": 1.3, "strain_energy_of_the_film_without_its_guests_on_the_structures_mesh_eV": 5.08, "wavenumbers_cm-1": "294 513", "it_and_its_neighbours_Å": "Si 0.00 0.00 -2.22; Nb -0.08 -2.32 -2.07; Nb -0.24 2.33 -2.10; Nb 2.57 -0.03 -2.13; Nb -2.67 0.44 -2.13; Nb -1.39 -0.33 0.11; Nb -1.43 -0.13 -4.56; Nb 1.19 0.91 -4.55"}, "minima_on_its_two_sides_in_rev-vdW-DF2": {"outer": {"is": "with one of the film's atoms moved by over 1.5 Å", "depth_Å": -0.25, "eV_against_the_top_on_the_structures_mesh": -2.49}, "inner": {"is": "with one of the film's atoms moved by over 1.5 Å", "depth_Å": 2.4, "eV_against_the_top_on_the_structures_mesh": -1.8}}}}, "doubts": ["Some of these results are doubtful; see the notes after them."], "notes_on_the_results": {"doubts": ["The deep state isn't the lowest that was found. A structure with one of the film's atoms moved by over 1.5 Å lies 0.76 eV lower, in rev-vdW-DF2 on the structures' mesh, and such structures weren't sought for themselves.", "The top before the deep state isn't on PET-MAD's lowest route, which gave none in DFT, so it may be too high. The search hadn't ended after 78 DFT calculations."]}, "run_times": ["rev-vdW-DF2 single points on a crystal at several volumes in VASP, 2 runs (1 to 2 atoms): 382 to 395 s each on 16 vCPUs (AMD EPYC).", "RPBE single points on a crystal at several volumes in VASP, 2 runs (1 to 2 atoms): 23 to 25 s each on 16 vCPUs (AMD EPYC, Intel Xeon).", "BEEF-vdW single points on a crystal at several volumes in VASP, 2 runs (1 to 2 atoms): 380 to 395 s each on 16 vCPUs (AMD EPYC).", "r²SCAN+rVV10 single points on a crystal at several volumes in VASP, 2 runs (1 to 2 atoms): 96 to 367 s each on 16 vCPUs (AMD EPYC).", "a search with the learned potential PET-MAD, 5 runs (48 to 49 atoms): 17 to 4,628 s each on 16 vCPUs (AMD EPYC, Intel Xeon).", "rev-vdW-DF2 relaxation of a slab in VASP, with the learned potential PET-MAD choosing the steps, 13 runs (48 to 49 atoms): 796 to 5,574 s each on 16 vCPUs (AMD EPYC, Intel Xeon).", "rev-vdW-DF2 single point on a slab in VASP, with Bader's charges by critic2, 4 runs (48 to 49 atoms): 899 to 1,199 s each on 16 vCPUs (AMD EPYC).", "RPBE, BEEF-vdW and r²SCAN+rVV10 single points on a slab in VASP, 4 runs (48 to 49 atoms): 2,226 to 4,356 s each on 16 vCPUs (AMD EPYC, Intel Xeon).", "rev-vdW-DF2 test for spin in VASP (48 atoms): 1,740 s on 16 vCPUs (AMD EPYC).", "rev-vdW-DF2 test for spin, force constants of a guest, and single point without it in VASP, 3 runs (49 atoms): 2,716 to 3,568 s each on 16 vCPUs (AMD EPYC, Intel Xeon).", "rev-vdW-DF2 search for a saddle in VASP, with the learned potential PET-MAD choosing the steps, 3 runs (49 atoms): 2,845 to 6,510 s each on 16 vCPUs (AMD EPYC).", "rev-vdW-DF2 relaxations from a saddle's two sides in VASP, with the learned potential PET-MAD choosing the steps, 2 runs (49 atoms): 5,301 to 9,108 s each on 16 vCPUs (Intel Xeon).", "rev-vdW-DF2 band between two minima in VASP, with the learned potential PET-MAD choosing the steps (49 atoms): 28,987 s on 32 vCPUs (Intel Xeon)."]}